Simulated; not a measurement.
{"formula": "CdSe", "space_group": "F-43m", "property": "phonon-limited carrier mobility", "of": {"carriers": "electrons"}, "method": {"name": "Iterated Boltzmann equation with all phonons and electron–phonon matrix elements in PBEsol at the structure given, dipoles and quadrupoles included, on bands that our own script fitted to HSE06's, without spin–orbit coupling", "program": "ABINIT 10.8.3, and our DFT code for HSE06's bands", "known_error": "It leaves out defects, dopants and two-phonon scattering, and in our tests on ten mobilities it gave 0.7 to 3.2 times the measured value, and typically 1.7 times."}, "caution": "Some of these results are doubtful; see the notes after them.", "values": {"drift_mobility_300K_cm2_per_V_s": 1000, "weighted_mobility_300K_cm2_per_V_s": 38, "diffusion_coefficient_300K_cm2_per_s": 26, "momentum_relaxation_time_300K_fs": 69, "acoustic_branches_share_of_resistance_to_nearest_5_percent": 0, "conductivity_mass_300K_in_electron_masses": 0.12, "density_of_states_mass_of_all_valleys_300K_in_electron_masses": 0.11, "effective_density_of_states_300K_1e19_per_cm3": 0.095, "modelled_seebeck_coefficient_at_1e18_per_cm3_300K_microvolt_per_K": -200, "modelled_highest_power_factor_300K_microwatt_per_cm_K2": 6.4, "electronic_permittivity": 6.4, "static_permittivity": 9.9, "highest_phonon_energy_meV": 25}, "structure": {"cell": {"a": 6.102}, "sites": [["Cd", "4a", 0, 0, 0], ["Se", "4c", 0.25, 0.25, 0.25]], "relaxed_in": "r²SCAN+rVV10", "starting_structure": "a calculated one from the Materials Project"}, "ground_state": {"method": "r²SCAN+rVV10", "program": "our DFT code", "energy_above_hull_meV_per_atom": 0, "magnetic_order": "none"}, "notes_on_the_results": {"notes": ["The electrons lie in one valley at Γ.", "The permittivities are PBEsol's, with its gap widened by 1.06 eV, as much as HSE06 widens it between PBEsol's edges. 1/ε∞ − 1/ε₀, together with the polar phonons' energy, sets how strongly those of long wavelength scatter. At shorter wavelengths the scattering keeps more of PBEsol's own screening.", "The Seebeck coefficient and the power factor are from a model with these carriers alone, in which the conductivity is a power of the energy, fitted to the Boltzmann equation's solution. The power factor is the highest within the doping that the model covers, at about 2 × 10¹⁸ per cm³. The model leaves out scattering by dopants, screening by their carriers, and phonon drag. In our tests on 19 samples of seven crystals, within the doping that it covers, it gave 0.3 to 1.4 times the measured Seebeck coefficients, and typically 0.8 times. It gave 1.2 to 6 times four measured power factors. With a third as many wavevectors the power factor is 9% higher.", "With PBEsol's own bands (conductivity mass 0.06 mₑ) and electronic permittivity (8.1), the mobility would be about 3.6 times as high. With a third as many wavevectors for the carriers, the mobility is 6% higher.", "PBEsol's direct gap at the edge is only 0.46 eV, so it mixes the valence and conduction states too much, which tends to make the mobility too high.", "The remaining notes are on the crystal's structure and ground state.", "At its size, the gap in r²SCAN+rVV10 is typically 20 to 40% too narrow, by our tests, and can be under half the real one."]}, "run_times": {"this_property": ["ABINIT, PBEsol search for band valleys with its ground state (2 atoms): 53 s on 32 vCPUs (AMD EPYC).", "ABINIT, PBEsol DFPT electron–phonon coupling with its ground state and iterative Boltzmann mobilities (2 atoms, 4×4×4 q-mesh, k-meshes up to 138×138×138 near the band edge): 24 min on 32 vCPUs (AMD EPYC)."]}}